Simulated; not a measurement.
{"property": "XPS core-level shifts at a defect", "host": "zinc-blende GaAs", "formula": "GaAs", "space_group": "F-43m", "defect": "N on a site of As next to a vacancy of Ga", "symbol": "N_As–v_Ga(-3)", "charge": -3, "series": ["Core-level shifts of N in zinc-blende GaAs", "Core-level shifts of the host's atoms around a guest on a site of As next to a vacancy of Ga in zinc-blende GaAs"], "method": "Every value is calculated by DFT, and not measured, in the plane-wave PAW program VASP 6.6.1. The cell has 216 sites, on a lattice from r²SCAN in our DFT code, with one mean-value k-point, a cutoff of 410 eV, a finer grid for the density than usual and the PAW files As_GW, Ga_GW and N. The Ga that gets a hole has Ga_d_GW instead, whose d shell is in the valence, both with the hole and without, but not in the relaxation or the table of atoms. The start is the lowest state of this charge in an earlier search of many sites, shapes and spins, in r²SCAN and HSE06. Its relaxation is in the meta-GGA r²SCAN, as a closed shell. That state's bonds, charges and core levels are used to choose at most three atoms, within 5.5 Å of the defect. On that structure, r²SCAN, the screened hybrid HSE06 and the GGA PBEsol give each one's binding energy as the difference of two total energies (ΔSCF), without and with a whole core hole. Its electron leaves the cell, the valence electrons relax, and the atoms and the other core electrons are held. The hole has no spin, and there is no spin–orbit coupling. Such an energy holds a constant of the PAW file, so only its shift is given, from a reference in the same supercell. Our own code aligns each cell with the perfect one by its far atoms' core levels, and takes out the potential of a charged defect's images, as Kumagai and Oba's point charges (Phys. Rev. B 89, 195205) in the crystal's calculated static permittivity. Bader charges are from critic2, with the smooth valence density summed in the whole density's basins, so they can differ from all-electron ones. The warm-ups start from neutral atoms' density, which in a charged cell draws a harmless warning from VASP's mixer (BRMIX).", "definitions": "A positive shift is to a higher binding energy. It's that between two peaks of one sample, with one Fermi level, in the limit of few defects. A defect that moves the Fermi level also moves all the peaks together, which isn't counted. A charged defect's own potential is counted, with no screening by free carriers or by a nearby defect of the other sign. The initial-state part is from the Kohn–Sham core level in the ground state, and the screening part is the rest, which is negative where the electrons screen the hole better than at the reference. The final state is the one that an SCF with a closed shell reached, and there are no satellites, widths or intensities. Few atoms lie beside a dilute defect, so a shift doesn't show that its peak could be seen. A small v is a vacancy.", "lab_check": "This method missed its lab check, whose mark was a mean miss of 25%. On 36 shifts of a host's atom with one or two known bonds changed, r²SCAN's mean miss was 0.63 eV, or 56% of the measured shifts' mean size (59% in HSE06 and 52% in PBEsol). Of the 34 that were measured at 0.3 eV or more, it gave 33 the right sign and 1 almost no shift, but it gave the smaller shift of Si–H in silicon the wrong sign. All are lines of O, C, Si, Ge or As, so no metal's line was checked, and none was measured at a lone defect in a bulk crystal. They are of the same bond at a surface, at an interface or in a film, where its strain, screening and charge differ. Our shift was too large in 13 of the 14 where our defect was charged (mostly O–H), and too small in 15 of the 22 where it was neutral. On 6 shifts between two forms of a guest, mostly in heavily doped or implanted samples, r²SCAN's mean miss was 2.55 eV (89%), with every sign right. Most of that miss is from two shifts in SiO₂ between forms of opposite charge, which it made about 2.5 times too large.", "known_error": "In our tests in r²SCAN, a cell about twice as large moved 35 shifts at 16 charged defects by a mean 0.02 eV (1.5% of their mean size) and at most 0.08, and 12 shifts at 6 neutral ones by a mean 0.04 eV (6%) and at most 0.15, at a deep defect in silicon. A cutoff of 600 eV with harder PAW files for the light elements moved 20 shifts by a mean 0.01 eV (0.7%). Like atoms' core levels in the perfect cells differ by up to 0.04 eV, and mostly by under 0.01, so a shift of under 0.1 eV means little. Searching 61 defects again, with three times the random moves, found a lower state at 7 of their 183 stable charges (4%).", "notes": ["With one k-point, atoms that should be alike beside a deep defect in silicon can differ in their places and shifts, and the most shifted of them is the one given. This host's narrow gap probably gives it the same error.", "This PAW file for As freezes the shallow 3d shell that holds the hole, which can put its shifts off, above all beside O or F. "], "lines": [{"line": "N 1s", "atom": "N1", "which": "the defect's own N", "neighbours_in_r²SCAN": "3 Ga at 1.92 Å", "Bader_charge_in_r²SCAN_e": -1.34, "against": "the line of N_As(0) in the same crystal", "shift_eV": {"r²SCAN": -1.85, "HSE06": -1.93, "PBEsol": -1.75}, "agreement_between_methods": "The three methods agree on the sign. They span 0.18 eV, or 10% of their mean size.", "parts_in_r²SCAN_eV": {"initial_state": -2.07, "screening": 0.22}, "alignment_and_images_included_in_r²SCAN_eV": -0.54, "reference_sites_in_r²SCAN": [{"neighbours": "4 Ga at 2.07 Å", "Bader_charge_e": -1.34}]}, {"line": "Ga 2p", "atom": "Ga4", "which": "the Ga whose bonds the defect changes most, or one of several such, which is on or near a site of its own, 1.9 Å from the nearest part of the defect", "neighbours_in_r²SCAN": "1 N at 1.92 Å and 3 As at 2.51 to 2.53 Å", "Bader_charge_in_r²SCAN_e": 0.94, "against": "the line of Ga in the perfect crystal", "shift_eV": {"r²SCAN": -0.66, "HSE06": -0.66, "PBEsol": -0.64}, "agreement_between_methods": "The three methods agree on the sign. They span 0.02 eV, or 3% of their mean size.", "parts_in_r²SCAN_eV": {"initial_state": -0.82, "screening": 0.16}, "alignment_and_images_included_in_r²SCAN_eV": -0.57, "reference_sites_in_r²SCAN": [{"neighbours": "4 As at 2.45 Å", "Bader_charge_e": 0.67}]}, {"line": "As 3d", "atom": "As7", "which": "the As whose bonds the defect changes most, or one of several such, which is on or near a site of its own, 2.2 Å from the nearest part of the defect", "neighbours_in_r²SCAN": "3 Ga at 2.41 to 2.42 Å", "Bader_charge_in_r²SCAN_e": -0.52, "against": "the line of As in the perfect crystal", "shift_eV": {"r²SCAN": -1.34, "HSE06": -1.37, "PBEsol": -1.23}, "agreement_between_methods": "The three methods agree on the sign. They span 0.14 eV, or 11% of their mean size.", "parts_in_r²SCAN_eV": {"initial_state": -1.33, "screening": -0.01}, "alignment_and_images_included_in_r²SCAN_eV": -0.56, "reference_sites_in_r²SCAN": [{"neighbours": "4 Ga at 2.45 Å", "Bader_charge_e": -0.67}]}], "structure_in_r²SCAN": {"shape": "One N lies 0.47 Å from a 4-fold site of As, with 3 Ga at 1.92 Å. A 4-fold site of Ga is empty, 2.92 Å from the N.", "largest_force_eV_per_Å": 0.03, "triplet_above_the_closed_shell_at_this_structure_and_k_point_eV": 1.36, "references": {"N_As(0)": "One N lies on a 4-fold site of As, with 4 Ga at 2.07 Å."}, "primitive_cell_Å": ["2.8340 -2.8341 0.0000", "-2.8340 0.0000 -2.8340", "2.8340 2.8341 0.0000"], "supercell_matrix": [[3, 6, 3], [3, 0, 3], [3, 0, -3]], "nearest_image_Å": 17}, "run_times": ["r²SCAN relaxation in VASP, with core levels and a triplet's single point, 2 runs (215 to 216 atoms): 2,160 to 2,302 s each on 16 vCPUs (AMD EPYC).", "r²SCAN relaxation of the perfect cell in VASP, with core levels (216 atoms): 655 s on 16 vCPUs (AMD EPYC).", "r²SCAN single point in VASP, and its Bader charges in critic2, 3 runs (215 to 216 atoms): 976 to 1,362 s each on 16 vCPUs (AMD EPYC, Intel Xeon).", "r²SCAN single points without a core hole and with each, in VASP, from a semilocal warm-up, 5 runs (215 to 216 atoms): 730 to 1,507 s each on 16 vCPUs (AMD EPYC, Intel Xeon).", "HSE06 single point without a core hole, in VASP, from a semilocal warm-up, 5 runs (215 to 216 atoms): 1,531 to 3,233 s each on 16 vCPUs (AMD EPYC, Intel Xeon).", "HSE06 single point with a core hole, in VASP, from a semilocal warm-up, 6 runs (215 to 216 atoms): 1,613 to 3,462 s each on 16 vCPUs (AMD EPYC, Intel Xeon).", "PBEsol single points without a core hole and with each, in VASP, from a semilocal warm-up, 5 runs (215 to 216 atoms): 564 to 855 s each on 16 vCPUs (AMD EPYC, Intel Xeon).", "PBEsol single point without a core hole, in VASP, from a semilocal warm-up (216 atoms): 140 s on 16 vCPUs (Intel Xeon)."]}